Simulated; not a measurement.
{"formula": "HfAu3", "space_group": "Pmmn", "property": "a calculation that gave no result", "of": "relaxed structure and ground state", "method": {"name": "HSE06", "program": "VASP 6.6.1", "in_general": "The crystal is relaxed with density functional theory in VASP, a plane-wave PAW code, using HSE06, a hybrid functional with a quarter of exact exchange at short range, with spin. DFT starts from a learned potential's guess (PET-MAD or PET-OMat) where that lies near the starting structure, and from the starting structure too where the guess goes far. A few collinear magnetic orders are tried wherever a moment survives, and the relaxation keeps the starting symmetry unless such an order lowers it. All this is at 0 K, for perfectly ordered crystals, without zero-point energy, spin–orbit coupling, a Hubbard U or long-range dispersion forces. VASP gives the energies, forces and stresses, and our own optimiser moves the atoms and the cell, with the stress corrected for the finite cutoff."}, "notes": ["Its times may leave out other runs that it had begun."], "structure": {"relaxed_in": null, "starting_structure": "a calculated one from the Materials Project", "before_relaxation": {"space_group": "Pmmn", "origin_choice": 2, "cell": {"a": 4.835, "b": 6.029, "c": 4.912}, "sites": [["Hf", "2a", 0.25, 0.25, 0.1597], ["Au", "2b", 0.25, 0.75, 0.1541], ["Au", "4e", 0.25, 0.5019, 0.6632]]}}, "notes_on_the_results": {"notes": ["The cell is over our size limit for HSE06 in VASP, which counts its volume, electrons and k-points."]}, "run_times": {"this_calculation": ["VASP, r²SCAN single point, 3 runs (8 atoms, light settings): from 91 s (160 k-points) to 3.8 min (160 k-points, spin-polarised) on 4 vCPUs (Intel Xeon), summing to 7.1 min.", "VASP, r²SCAN single point (8 atoms, 336 k-points): 2.0 min on 16 vCPUs (AMD EPYC).", "The learned potential PET-OMat, finite-difference Hessian to precondition DFT's relaxation, 2 runs (8 atoms): 14 to 15 s each on 4 vCPUs (AMD EPYC).", "VASP, r²SCAN relaxation, 2 runs (8 atoms): 3.6 min (336 k-points, 2 steps) and 4.7 min (150 k-points, 4 steps) on 16 vCPUs (Intel Xeon).", "Together these used 3.2 vCPU-hours."]}}